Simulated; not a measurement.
{"series": "Core levels after a step on Si₀.₅Ge₀.₅(100)-(2×1), with one H on each dimer atom: a precursor of Zr binds at Si–H and loses NMe₂ as HNMe₂", "what_changes": "the rest of the precursor", "about": "These values are gathered from the members' own records, and the series may have further members that aren't given here. A pair of members is compared in the methods that have both. The methods disagree on it if two put it in opposite orders, each by more than any stated margin, and it's otherwise too close to tell if one is within that margin. Signs are counted likewise. A percentage is null where the mean size is within the margin. Agreement between methods doesn't show that they're right.", "quantities": [{"quantity": "Zr 3d5/2 binding energy from the clean face's vacuum level, in eV", "methods_and_checks": ["Plane-wave PAW DFT in VASP 6.6.1, as the difference of total energies with and without a core hole, corrected on a surface for the hole's periodic images. Each functional takes the same structure, which r²SCAN+rVV10 in our DFT code relaxed, mostly from a learned potential's proposal. Each element's binding energies are tied to one measured line, so the functionals' agreement on their size shows little, and it's their changes between members that test them. The runs have a frozen core, and on our test molecules r²SCAN's 2p shifts of Al, Si, P and S were on average 6 to 7% larger than all-electron PySCF's, by up to 0.6 eV, and some metals' were off by as large a share or more. A small shift whose initial- and final-state parts nearly cancel can be off by a larger one. A member with unlike atoms of an element gives the sort that its note names. Unless the quantity names an element, that atom can be of another element from one member to the next, as the one that binds comes first. Outside metals each face has its own zero, its vacuum level, so a change of binding energy between faces includes that of their potentials, and spectra wouldn't show it as it stands. Members can differ in their site and coverage, and their own records have the known errors."], "members": [{"member": "Zr(NMe₂)₄", "note": "3d5/2 of Zr in C6H18N3Zr, bonded to 3 N, and to Si of the surface; its sort is unchecked against measurements", "r²SCAN": 185.05, "HSE06": 184.99, "PBEsol": 184.78}, {"member": "ZrCp(NMe₂)₃", "note": "3d5/2 of Zr in C9H17N2Zr, bonded to 2 N and 5 C, and to Si of the surface; its sort is unchecked against measurements", "r²SCAN": 185.16, "HSE06": 185.04, "PBEsol": 184.9}], "agreement": {"margin": 0.1, "all methods": {"on_each_member's_sign": {"agree": 2, "disagree": 0}, "on_each_pair's_order": {"agree": 0, "disagree": 0, "too_close_to_tell": 1}}, "HSE06 against r²SCAN": {"on_each_member's_sign": {"agree": 2, "disagree": 0}, "on_each_pair's_order": {"agree": 0, "disagree": 0, "too_close_to_tell": 1}, "mean_difference": -0.09, "mean_absolute_difference_as_percent_of_the_mean_size": 0.0, "mean_absolute_difference_in_changes_between_members_as_percent_of_their_mean_size": 54.5}, "PBEsol against r²SCAN": {"on_each_member's_sign": {"agree": 2, "disagree": 0}, "on_each_pair's_order": {"agree": 1, "disagree": 0}, "mean_difference": -0.265, "mean_absolute_difference_as_percent_of_the_mean_size": 0.1, "mean_absolute_difference_in_changes_between_members_as_percent_of_their_mean_size": 9.1}}}, {"quantity": "N 1s binding energy from the clean face's vacuum level, in eV", "methods_and_checks": ["Plane-wave PAW DFT in VASP 6.6.1, as the difference of total energies with and without a core hole, corrected on a surface for the hole's periodic images. Each functional takes the same structure, which r²SCAN+rVV10 in our DFT code relaxed, mostly from a learned potential's proposal. Each element's binding energies are tied to one measured line, so the functionals' agreement on their size shows little, and it's their changes between members that test them. The runs have a frozen core, and on our test molecules r²SCAN's 2p shifts of Al, Si, P and S were on average 6 to 7% larger than all-electron PySCF's, by up to 0.6 eV, and some metals' were off by as large a share or more. A small shift whose initial- and final-state parts nearly cancel can be off by a larger one. A member with unlike atoms of an element gives the sort that its note names. Unless the quantity names an element, that atom can be of another element from one member to the next, as the one that binds comes first. Outside metals each face has its own zero, its vacuum level, so a change of binding energy between faces includes that of their potentials, and spectra wouldn't show it as it stands. Members can differ in their site and coverage, and their own records have the known errors."], "members": [{"member": "Zr(NMe₂)₄", "note": "1s of N in C6H18N3Zr, bonded to 2 C and Zr; its sort is unchecked against measurements", "r²SCAN": 402.85, "HSE06": 402.86, "PBEsol": 403.01}, {"member": "ZrCp(NMe₂)₃", "note": "1s of N in C9H17N2Zr, bonded to 2 C and Zr; its sort is unchecked against measurements", "r²SCAN": 402.66, "HSE06": 402.64, "PBEsol": 402.84}], "agreement": {"margin": 0.1, "all methods": {"on_each_member's_sign": {"agree": 2, "disagree": 0}, "on_each_pair's_order": {"agree": 1, "disagree": 0}}, "HSE06 against r²SCAN": {"on_each_member's_sign": {"agree": 2, "disagree": 0}, "on_each_pair's_order": {"agree": 1, "disagree": 0}, "mean_difference": -0.005, "mean_absolute_difference_as_percent_of_the_mean_size": 0.0, "mean_absolute_difference_in_changes_between_members_as_percent_of_their_mean_size": 15.8}, "PBEsol against r²SCAN": {"on_each_member's_sign": {"agree": 2, "disagree": 0}, "on_each_pair's_order": {"agree": 1, "disagree": 0}, "mean_difference": 0.17, "mean_absolute_difference_as_percent_of_the_mean_size": 0.0, "mean_absolute_difference_in_changes_between_members_as_percent_of_their_mean_size": 10.5}}}, {"quantity": "C 1s binding energy from the clean face's vacuum level, in eV", "methods_and_checks": ["Plane-wave PAW DFT in VASP 6.6.1, as the difference of total energies with and without a core hole, corrected on a surface for the hole's periodic images. Each functional takes the same structure, which r²SCAN+rVV10 in our DFT code relaxed, mostly from a learned potential's proposal. Each element's binding energies are tied to one measured line, so the functionals' agreement on their size shows little, and it's their changes between members that test them. The runs have a frozen core, and on our test molecules r²SCAN's 2p shifts of Al, Si, P and S were on average 6 to 7% larger than all-electron PySCF's, by up to 0.6 eV, and some metals' were off by as large a share or more. A small shift whose initial- and final-state parts nearly cancel can be off by a larger one. A member with unlike atoms of an element gives the sort that its note names. Unless the quantity names an element, that atom can be of another element from one member to the next, as the one that binds comes first. Outside metals each face has its own zero, its vacuum level, so a change of binding energy between faces includes that of their potentials, and spectra wouldn't show it as it stands. Members can differ in their site and coverage, and their own records have the known errors."], "members": [{"member": "Zr(NMe₂)₄", "note": "1s of C in C6H18N3Zr, bonded to 3 H and N; its sort is unchecked against measurements", "r²SCAN": 290.89, "HSE06": 290.89, "PBEsol": 290.85}, {"member": "ZrCp(NMe₂)₃", "note": "1s of C in C9H17N2Zr, bonded to 3 H and N; its sort is unchecked against measurements", "r²SCAN": 290.46, "HSE06": 290.45, "PBEsol": 290.4}], "agreement": {"margin": 0.1, "all methods": {"on_each_member's_sign": {"agree": 2, "disagree": 0}, "on_each_pair's_order": {"agree": 1, "disagree": 0}}, "HSE06 against r²SCAN": {"on_each_member's_sign": {"agree": 2, "disagree": 0}, "on_each_pair's_order": {"agree": 1, "disagree": 0}, "mean_difference": -0.005, "mean_absolute_difference_as_percent_of_the_mean_size": 0.0, "mean_absolute_difference_in_changes_between_members_as_percent_of_their_mean_size": 2.3}, "PBEsol against r²SCAN": {"on_each_member's_sign": {"agree": 2, "disagree": 0}, "on_each_pair's_order": {"agree": 1, "disagree": 0}, "mean_difference": -0.05, "mean_absolute_difference_as_percent_of_the_mean_size": 0.0, "mean_absolute_difference_in_changes_between_members_as_percent_of_their_mean_size": 4.7}}}, {"quantity": "shift from the substrate's own line, of a surface atom that the species has changed, in eV", "methods_and_checks": ["Plane-wave PAW DFT in VASP 6.6.1, as the difference of total energies with and without a core hole, corrected on a surface for the hole's periodic images. Each functional takes the same structure, which r²SCAN+rVV10 in our DFT code relaxed, mostly from a learned potential's proposal. Each element's binding energies are tied to one measured line, so the functionals' agreement on their size shows little, and it's their changes between members that test them. The runs have a frozen core, and on our test molecules r²SCAN's 2p shifts of Al, Si, P and S were on average 6 to 7% larger than all-electron PySCF's, by up to 0.6 eV, and some metals' were off by as large a share or more. A small shift whose initial- and final-state parts nearly cancel can be off by a larger one. A member with unlike atoms of an element gives the sort that its note names. Unless the quantity names an element, that atom can be of another element from one member to the next, as the one that binds comes first. Outside metals each face has its own zero, its vacuum level, so a change of binding energy between faces includes that of their potentials, and spectra wouldn't show it as it stands. Members can differ in their site and coverage, and their own records have the known errors."], "members": [{"member": "Zr(NMe₂)₄", "note": "2p3/2 of surface Si bonded to Si and 2 Ge, and to Zr of the species; its sort is unchecked against measurements", "r²SCAN": -0.42, "HSE06": -0.38, "PBEsol": -0.37}, {"member": "ZrCp(NMe₂)₃", "note": "2p3/2 of surface Si bonded to 3 Ge, and to Zr of the species; its sort is unchecked against measurements", "r²SCAN": -0.37, "HSE06": -0.34, "PBEsol": -0.31}], "agreement": {"margin": 0.1, "all methods": {"on_each_member's_sign": {"agree": 2, "disagree": 0}, "on_each_pair's_order": {"agree": 0, "disagree": 0, "too_close_to_tell": 1}}, "HSE06 against r²SCAN": {"on_each_member's_sign": {"agree": 2, "disagree": 0}, "on_each_pair's_order": {"agree": 0, "disagree": 0, "too_close_to_tell": 1}, "mean_difference": 0.035, "mean_absolute_difference_as_percent_of_the_mean_size": 8.9, "mean_absolute_difference_in_changes_between_members_as_percent_of_their_mean_size": null}, "PBEsol against r²SCAN": {"on_each_member's_sign": {"agree": 2, "disagree": 0}, "on_each_pair's_order": {"agree": 0, "disagree": 0, "too_close_to_tell": 1}, "mean_difference": 0.055, "mean_absolute_difference_as_percent_of_the_mean_size": 13.9, "mean_absolute_difference_in_changes_between_members_as_percent_of_their_mean_size": null}}}]}